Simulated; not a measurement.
{"step": "Ru(C6H6)(chd)* → Ru(chd)* + C6H6*", "covered_by": "O*, 8 in the cell, or 5.0 a nm²", "abbreviations": {"chd": "1,3-cyclohexadiene, C6H8", "C6H6": "benzene, C6H6"}, "face": "Ru(0001)", "about": "Part of a network of reactions for the thermal atomic layer deposition of Ru on itself. The slab was cut from the crystal at rev-vdW-DF2's lattice (a = 2.711, c = 4.276 Å), and is 6.4 Å thick, with its lowest 50% of atoms held. In rev-vdW-DF2's tests of this slab with Cl, CO and an adatom, a finer k-mesh than the energies' moved an energy of adsorption by up to 0.01 eV (0.5%), a wider cell (where the site was the same) by 0.01 eV (0.6%), and more held layers by 0.07 eV (3.3%), where the percentages are of those energies' mean size.", "method": "Plane-wave PAW DFT in our DFT code. rev-vdW-DF2 made the structures and vibrations, from starts that learned potentials proposed, and r²SCAN+rVV10, optB88-vdW and RPBE are single points on those structures. optB88-vdW is close kin to rev-vdW-DF2, so their agreement shows little. RPBE has no dispersion, so it binds large fragments too weakly, to the slab and to each other. A star marks what is adsorbed. Energies are electronic, with no zero-point energy unless they say so. PET-MAD ran with D3 dispersion. The slab is Ru100, with its lowest 50 atoms held, in a cell of 1.59 nm² by 27.5 Å, with a dipole correction. Its k-mesh is 2×2 shifted for structures and 3×3 shifted for energies, which are extrapolated from a Gaussian smearing of 0.2 eV. Each energy had a search for lower electronic states. rev-vdW-DF2's also tested for a magnet, and the other methods have spin only where it found one. In a bond or a structure the slab's atoms are marked (s) and the layer's (l), and z is from the slab's highest atom under the layer alone. Atoms count as bonded within 1.22 times the sum of their covalent radii plus 0.1 Å, and hollows of different stacking aren't told apart. Wavenumbers are with the slab held still, so by the reduced mass the stretch of a bond to one of its atoms is too low, by up to about half where that atom is much the lighter. The layer is held still too, so the stretch of a heavy atom's bond to one of its light atoms can be several times too low. The layer's copies are spectators, and whatever the equation names is added to them. Every structure has that same count, which stay whole on the slab but are arranged anew, and its energy is taken against the layer alone, as its own search arranged it, which needn't be the lowest way. What is added can squeeze the spectators into the rest of a small cell, which can cost more than on a wide face at this coverage. Only a metal atom that is added, bare or in a complex, may bond to spectators, and not if one of its ligands is their like. Any other bond to one counts as another species, and so as another step. Whether such a layer would form, or last at a process's temperature, isn't tested here. Each reactant and product is at its lowest found, in a cell of its own with the whole layer. But Ru(C6H6)(chd)* was sought by landing the free molecule, so a lower form may lie behind a barrier. A path may pass through such a form, and the values still count from the given one.", "the_layer_alone_in_rev-vdW-DF2": {"copies_by_their_bonds": {"O to 3 Ru": 8}}, "search": "The learned potential PET-MAD began 32 scans, tried tops in 80 further arrangements of the spectators, and refined the lowest. DFT tried 2 of its lowest paths, and a lower one may exist. Moves between sites, of the spectators too, are taken to be faster than the step.", "known_errors": ["Against 15 barriers of small molecules on Ru, Rh, Ir and NiAl, derived from measurements (three are those of functionals that match molecular beams, one of them RPBE), the mean absolute error was 0.41 eV (46% of the mean size) in rev-vdW-DF2, 0.50 (55%) in r²SCAN+rVV10, 0.35 (39%) in optB88-vdW and 0.16 (18%) in RPBE. On average rev-vdW-DF2 put the 7 from the gas 0.56 eV (77%) too low, the 5 splittings on the surface 0.29 eV (31%) too low and the 3 recombinations 0.28 eV (22%) too high. In rev-vdW-DF2, 29 differences between them of over 0.2 eV (0.87 on average) were 58% off, and 86% had the right sign. So rev-vdW-DF2 missed our pass mark (0.2 eV and 25%, with differences under 50% off and 85% right in sign). RPBE met it. Trends between faces are barely tested. No measured case had a halogen, a precursor or a large ligand, or was on Mo or a silicide.", "In all 26 whole reactions that were checked against tabulated enthalpies (of metal halides, carbonyls and RuO₄), all four methods put the way from the gaseous precursor to the film too far uphill, by a mean 1.6 to 1.9 eV a molecule (47% to 57% of the mean size). Their spread doesn't show this error, and how it's shared among the steps is unknown.", "That check is of clean faces. Among spectators only two values were checked, water's binding among O on Ru and CO's barrier to burning among O on Rh (with 0.44 of a layer, against the measured 0.5), and the mean absolute error was 0.18 eV (20% of the mean size) in rev-vdW-DF2, 0.33 (37%) in r²SCAN+rVV10, 0.18 (21%) in optB88-vdW and 0.27 (30%) in RPBE. These are too few for a pass.", "A lower arrangement may exist. A fragment that is no step's reactant has seldom had such a start.", "It found one for 1 of the 2 that had none.", "In 14 random cases with no spin in the narrower cells, VASP's r²SCAN+rVV10 gave the saddles' heights over their two ends within 0.008 eV of this program's on average (1.0% of their mean size), and 0.04 eV at worst."], "outcome": "The top is a saddle that was converged on DFT's forces, with a negative curvature along its mode. DFT relaxations from its two sides gave the structures before and after it. Those could stop at 0.05 eV/Å, so either may be a shelf and no true minimum. It's the highest point of a path of several stages, not all of which DFT followed. The saddle's mode hardly changes the reacting Ru–C distance, so it's mainly another motion, such as a turn, a slide or an approach to the slab.", "top_above_the_reactants_eV": {"covered": {"rev-vdW-DF2": 1.26, "r²SCAN+rVV10": 1.22, "optB88-vdW": 1.21, "RPBE": 1.69, "range": "0.48 eV, 36% of their mean size (0.05 eV without RPBE)"}}, "top_above_the_free_molecule_eV": {"covered": {"rev-vdW-DF2": -0.37, "r²SCAN+rVV10": -0.78, "optB88-vdW": -0.38, "RPBE": 2.15, "range": "2.93 eV, 318% of their mean size (0.41 eV without RPBE)", "signs": "differ, but only by RPBE's"}}, "rates": {"about": "By transition-state theory, at kT/h over the highest in free energy of the top and the two sides, with no tunnelling, diffusion or count of equivalent paths. Where two fragments meet, a constant is per site, and is to be multiplied by both coverages. The adsorbate's atoms vibrate harmonically on a rigid slab, with imaginary modes and those under 50 cm⁻¹ raised to that, which understates the entropy of what is loosely bound. They leave out the layer's own vibrations and the entropy of its arrangements. The products apart have no energy here, so no rise to them is counted.", "°C": [200, 300, 400], "forward": {"rev-vdW-DF2_zero_point_change_to_the_top_eV": -0.08, "rev-vdW-DF2_prefactor_over_the_top_at_300_°C_per_s": "1.2e+12", "log10_rate_constant_per_s": {"rev-vdW-DF2": [-0.5, 1.7, 3.3], "r²SCAN+rVV10": [0.0, 2.1, 3.6], "optB88-vdW": [0.1, 2.2, 3.6], "RPBE": [-5.0, -2.0, 0.1], "range": [5.1, 4.2, 3.5], "range_without_RPBE": [0.6, 0.5, 0.3]}}, "from_the_gas": {"about": "Of an ideal gas that is trapped at every collision, and then either leaves or takes this step, on 15 sites a nm². It assumes a free way to where the path begins, which may be a ready hole in the layer, so the real chance may be orders of magnitude lower.", "collisions_per_site_and_s_at_10_Pa": [5000.0, 4600.0, 4200.0], "log10_chance_per_collision_if_the_way_in_is_free": {"rev-vdW-DF2": [-1.5, -2.2, -2.7], "r²SCAN+rVV10": [0.0, 0.0, -0.1], "optB88-vdW": [-1.4, -2.1, -2.6], "RPBE": [-28.3, -24.3, -21.5], "range": [28.3, 24.3, 21.4], "range_without_RPBE": [1.5, 2.2, 2.6]}}}, "in_rev-vdW-DF2": {"apart": {"Ru(C6H6)(chd)*": "C to 1 Ru (×4)"}, "along_the_path": {"before": {"eV_against_the_top_on_the_structures_mesh": -0.09, "parting_Ru1–C18_Å": 2.16, "bonded": "C to 1 Ru (×6)"}, "top": {"eV_against_the_top_on_the_structures_mesh": 0.0, "parting_Ru1–C18_Å": 2.2, "bonded": "C to 1 Ru (×6)"}, "after": {"eV_against_the_top_on_the_structures_mesh": -2.64, "parting_Ru1–C18_Å": 3.92, "bonded": "Ru to 3 Ru; C to 1 Ru (×6); Ru to a spectator's O"}}, "at_the_top": {"bonds_to_the_slab_Å": {"C16–Ru(s)": [2.34], "C18–Ru(s)": [2.27], "C20–Ru(s)": [2.42], "C22–Ru(s)": [2.25], "C24–Ru(s)": [2.47], "C26–Ru(s)": [2.2]}, "own_bonds_Å": {"Ru1–C2": 2.09, "Ru1–C4": 2.11, "C2–C4": 1.43, "Ru1–C6": 2.12, "C4–C6": 1.44, "C6–C8": 1.51, "C8–C11": 1.54, "Ru1–C14": 2.1, "C2–C14": 1.44, "C11–C14": 1.51, "Ru1–C18": 2.2, "C16–C18": 1.47, "Ru1–H19": 1.88, "C18–H19": 1.17, "C18–C20": 1.43, "C20–C22": 1.45, "C22–C24": 1.42, "C16–C26": 1.43, "C24–C26": 1.45}, "bader_charge_e": 0.1, "bader_charges_e": {"Ru1": 0.53, "C2": -0.1, "C4": -0.11, "C6": -0.07, "C8": 0.04, "C11": 0.05, "C14": -0.07, "C16": -0.13, "C18": -0.26, "C20": -0.1, "C22": -0.1, "C24": -0.09, "C26": -0.1}, "work_function_eV": {"the_layer_alone": 5.69, "with_it": 4.45}, "moment_of_the_cell_μB": 0.23, "wavenumbers_cm-1": "62i 36 59 68 78 82 99 143 154 167 237 252 294 317 396 418 438 451 468 502 546 554 570 598 602 758 770 791 802 812 824 835 847 860 874 881 888 898 908 943 976 979 987 993 998 1048 1087 1107 1114 1129 1142 1204 1209 1233 1287 1289 1303 1336 1357 1370 1372 1375 1398 1410 1417 1420 1439 2144 2748 2897 2911 2927 2995 3024 3028 3066 3077 3082 3083 3090 3095", "to_the_nearest_spectators_Å": ["H21–O(l) 2.20", "H25–O(l) 2.27", "H23–O(l) 2.49"]}}, "notes": ["The clean face's top is no saddle.", "In RPBE the reactant lies above the free molecule at this structure, so barriers and rates from that state mean little there."], "doubts": ["The barrier to getting through the layer from the gas has no estimate here, and may be what limits this step."], "run_times": ["a search for a fragment's layers with the learned potential PET-MAD (137 atoms): 3,325 s on 16 vCPUs (AMD EPYC).", "anneals by molecular dynamics, and relaxations with a learned potential, and not DFT (108 atoms): 91 s on one shared H100.", "relaxations with a learned potential, and not DFT (108 atoms): 1 s on one shared H100.", "rev-vdW-DF2 relaxation of a slab in our DFT code, 4 runs (108 atoms): 76 to 169 s each on 16 vCPUs (AMD EPYC).", "rev-vdW-DF2 single point on a slab in our DFT code, with a search for lower electronic states, 3 runs (108 atoms): 48 to 780 s each on 16 vCPUs (AMD EPYC).", "a search for a fragment's poses with the learned potential PET-MAD (127 atoms): 364 s on 16 vCPUs (AMD EPYC).", "a search for a step's saddles with the learned potential PET-MAD, 2 runs (127 to 135 atoms): 3,455 to 5,290 s each on 16 vCPUs (AMD EPYC).", "a search for a fragment's poses among spectators with the learned potential PET-MAD (135 atoms): 300 s on 16 vCPUs (AMD EPYC).", "rev-vdW-DF2 search for a saddle and its ends in our DFT code, with the learned potential PET-MAD choosing the steps (135 atoms): 6,990 s on 16 vCPUs (AMD EPYC).", "r²SCAN+rVV10 single point on a slab in our DFT code, with a search for lower electronic states (108 atoms): 284 s on 16 vCPUs (AMD EPYC).", "optB88-vdW single point on a slab in our DFT code, with a search for lower electronic states (108 atoms): 93 s on 16 vCPUs (AMD EPYC).", "RPBE single point on a slab in our DFT code, with a search for lower electronic states (108 atoms): 75 s on 16 vCPUs (AMD EPYC).", "rev-vdW-DF2 single point on a slab in our DFT code, with a search for lower electronic states (135 atoms): 706 s on 32 vCPUs (AMD EPYC).", "r²SCAN+rVV10 single point on a slab in our DFT code, with a search for lower electronic states (135 atoms): 748 s on 32 vCPUs (AMD EPYC).", "optB88-vdW single point on a slab in our DFT code, with a search for lower electronic states (135 atoms): 689 s on 32 vCPUs (AMD EPYC).", "RPBE single point on a slab in our DFT code, with a search for lower electronic states (135 atoms): 463 s on 32 vCPUs (AMD EPYC).", "rev-vdW-DF2 force constants of an adsorbate by finite differences in our DFT code, 5 runs (135 atoms): 3,150 to 4,702 s each on 16 vCPUs (AMD EPYC)."]}